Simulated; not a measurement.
{"formula": "K4CrS4", "space_group": "P4_2/nmc", "property": "band gap", "method": {"name": "HSE06, without phonons or spin–orbit coupling", "program": "dft", "known_error": "In our tests on 44 magnetic insulators of 3d metals, HSE06 missed the measured gap, mostly an edge of absorption, by 0.7 eV on average, and was usually too wide."}, "notes": ["The least direct gap is taken within one spin.", "HSE06 can open a false gap in a magnetic chalcogenide, pnictide or intermetallic compound of V, Cr, Fe, Co or Ni that is really a metal, or make a real gap far too wide: in one of our tests three times the measured one.", "The remaining notes are on the crystal's structure and ground state.", "r²SCAN+rVV10 can choose the wrong magnetic order, or give one to a crystal that really has none."], "structure": {"origin_choice": 2, "cell": {"a": 8.717, "c": 6.697}, "sites": [["K", "8g", 0.25, 0.0269, 0.5985], ["Cr", "2a", 0.75, 0.25, 0.75], ["S", "8g", 0.25, 0.5411, 0.0676]], "relaxed_in": "r²SCAN+rVV10", "starting_structure": "a calculated one from the Alexandria database"}, "values": {"band_gap_eV": 2.19, "gap_type": "indirect", "valence_top_at": "Γ", "conduction_bottom_at": "R", "least_direct_gap_eV": 2.37, "least_direct_gap_at": "Γ"}, "ground_state": {"method": "r²SCAN+rVV10", "program": "dft", "energy_above_hull_meV_per_atom": 0, "band_gap_eV": 1.08, "magnetic_order": "ferromagnetic"}, "notes_on_the_results": {"notes": ["Both edges belong to the majority spin."]}, "run_times": {"this_property": ["HSE06 single point with band energies (18 atoms, 3×3×3 k-mesh, bands at 5 k-points, spin-polarised): 32 s on 16 vCPUs (AMD EPYC)."]}}